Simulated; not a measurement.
{"formula": "Ag2HgRhF8", "space_group": "P2/m", "property": "magnetocrystalline anisotropy and orbital moments", "method": {"name": "r²SCAN with spin–orbit coupling, by second variation with a local stand-in for r²SCAN's exchange–correlation kernel in the spins' response", "program": "dft", "known_error": "On 20 ferromagnetic metals in our tests, given their measured structures and orders, it had the measured easy direction for 15 and the anisotropy constant within a factor of two for 10, but another order can reverse its sign."}, "notes": ["These values belong to the calculated collinear order, which may well not be the real one, and another order would have others.", "The finest k-mesh has 1,792 points, with 105 empty bands and a smearing of 0.1 eV.", "An element's sites are numbered as they come in the structure.", "The remaining notes are on the crystal's structure and ground state.", "Without a U, r²SCAN can turn an insulating oxide or halide with moments into a metal.", "The magnetic orders were compared without spin–orbit coupling, which is strong on Rh, and can change which is lowest.", "r²SCAN can give a metal moments that are too large, or that the real one lacks, and can choose the wrong order."], "caution": "The crystal's structure or ground state is in some doubt; see the notes after the results.", "structure": {"cell": {"a": 4.748, "b": 7.224, "c": 5.204, "beta": 94}, "sites": [["Ag", "2i", 0, 0.2598, 0], ["Hg", "1g", 0.5, 0, 0.5], ["Rh", "1h", 0.5, 0.5, 0.5], ["F", "2m", 0.1417, 0, 0.2436], ["F", "2n", 0.1588, 0.5, 0.2736], ["F", "4o", 0.3694, 0.2983, 0.7134]], "relaxed_in": "r²SCAN", "starting_structure": "a calculated one from the Alexandria database"}, "values": {"anisotropy_constant_MJ_per_m3": null}, "ground_state": {"method": "r²SCAN", "program": "dft", "energy_above_hull_meV_per_atom": 13, "magnetic_order": "ferromagnetic", "kind_of_order_is_decided_in_this_method": false}, "notes_on_the_results": {"notes": ["None of the figures below is given as a value, since it is an oxide or a halide that comes out as a metal, which is often false and then spoils the anisotropy.", "Spin–orbit coupling is added to the collinear state by second variation. In r²SCAN the spin moments within atomic spheres are Ag 0.16, Rh 0.32, F2 0.07 μB. The net spin moment gives μ₀M = 0.07 T. The magnetic atoms are taken to be those of Ag and Rh.", "The easiest direction comes out as [0.60 0 1]. Spins along b cost 0.90 meV per magnetic atom more, and along [1 0 −0.45], the hardest, 1.09. The barrier between the first two is K = 2.42 MJ/m³, to within about 0.47 from the k-points and their smearing.", "Orbital moments within atomic spheres, in second variation, with the spins along [0.60 0 1] and then along b, and positive where parallel to the atom's spin: Ag 0.029 and 0.030; Rh 0.137 and 0.043; F2 0.011 and 0.000; F3 0.001 and 0.002 μB.", "The remaining notes are on the crystal's structure and ground state.", "The magnetic order is undecided, since the lowest states are too close to rank with confidence.", "The ground state's Fermi level lies about 0.4 eV below a gap of about 1.1 eV, with 1 hole between them for every 12 atoms."]}, "run_times": {"this_property": ["r²SCAN single point with force-theorem magnetic anisotropy, 2 runs (12 atoms, 224 k-points, spin-polarised): 1.9 min and 5.0 min (1,792-point k-mesh for the non-self-consistent bands) on 16 vCPUs (Intel Xeon).", "pymatgen, Ewald sums of magnetic dipoles: 1 s on 4 vCPUs (AMD EPYC).", "Together these used 1.8 vCPU-hours."]}}